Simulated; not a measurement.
{"formula": "MnPa2MoO8", "space_group": "I-4m2", "property": "orbital make-up of the electronic states", "method": {"name": "r²SCAN+U (U = 1.7 eV on Mn and 2.7 eV on Mo), with Löwdin's projections of the states", "program": "our DFT code", "known_error": "In our tests on eleven compounds of Cr to Ni, VASP's U, which acts on other orbitals than our DFT code's, gave the d states 1 to 9 points more of the valence edge, in one made the lowest empty state another band's, and moved the d states' centre up by up to 0.4 eV and the anion's p down by up to 0.6 in the five where those were compared, while another choice of orbitals often changes a share by 10 to 60% of itself."}, "notes": ["Our DFT code projects the states on free atoms' orbitals, made orthogonal by Löwdin's method, and our own script averages over energy, so counts and shares are approximate.", "A shell's centre is the mean energy of the middle 80% of its filled states, over all its element's atoms, and its marks are the means around their 10% and 90% points. Its count includes its share of the bonds, so a formally empty shell has one too.", "What a shell has below the lowest energy that is counted, as in the 2s bands of N, O and F, is left out, so its count can be short.", "Energies are from the valence-band top, and states are counted down to −12 eV. A shell may have gaps between its marks, so its centre is a mean and needn't be a level. Weight in a distant band can pull a mark far out, and the centre too.", "The U lowers the filled states of the shell that it acts on and raises the empty ones, so these figures depend on its size.", "In reality the 5f states of Pa are much changed by spin–orbit coupling and by correlation, which are left out, so their figures are only a rough guide.", "The shares of the highest filled and the lowest empty state are means over any states that are degenerate with them. Those within 0.3 eV can differ, since a flatter band nearby can outweigh that state.", "The rest of the states lies in shells that aren't named, such as most elements' outer s, or in no orbital, as between the atoms. Most metals' empty p shells aren't projected on, so their neighbours' counts and shares take in part of that weight.", "The d shell of Pa is wide enough to take in part of the neighbours' states, so its weight in the filled states can be too high.", "The remaining notes are on the crystal's structure and ground state.", "Few compounds of Pa have been made, so a missing competing phase is likelier than usual.", "The gap in r²SCAN+U may be too narrow, but a U on Mo or W can also open a gap in a crystal that is really a metal.", "r²SCAN+U can choose the wrong magnetic order, or give one to a crystal that really has none."], "caution": "The crystal's structure or ground state is in some doubt; see the notes after the results.", "values": {"filled_shells": {"Mn 3d": {"electrons_per_atom": 5.2, "centre_eV": -2.24, "lower_mark_eV": -4.7, "upper_mark_eV": -0.5}, "Pa 6d": {"electrons_per_atom": 1.5, "centre_eV": -4.74, "lower_mark_eV": -6.1, "upper_mark_eV": -2.4}, "Pa 5f": {"electrons_per_atom": 1.5, "centre_eV": -2.96, "lower_mark_eV": -5.1, "upper_mark_eV": -1.4}, "Mo 4d": {"electrons_per_atom": 3.7, "centre_eV": -3.68, "lower_mark_eV": -5.9, "upper_mark_eV": -1.0}, "O 2p": {"electrons_per_atom": 4.7, "centre_eV": -3.49, "lower_mark_eV": -5.6, "upper_mark_eV": -1.5}}, "shares_within_0.3_eV_of_the_valence_band_top_percent": {"O 2p": 54, "Mn 3d": 40, "Pa 5f": 3, "Mo 4d": 1, "the rest": 2}, "shares_within_0.3_eV_of_the_conduction_band_bottom_percent": {"Pa 5f": 78, "Mo 4d": 11, "Pa 6d": 4, "O 2p": 4, "Mn 3d": 1, "the rest": 2}, "shares_of_the_highest_filled_state_percent": {"O 2p": 62, "Mn 3d": 36, "the rest": 1}, "shares_of_the_lowest_empty_state_percent": {"Pa 5f": 71, "Mo 4d": 16, "Pa 6d": 5, "O 2p": 4, "Mn 3d": 2, "the rest": 2}, "other_spins_edge_below_the_valence_band_top_eV": 0.79, "other_spins_edge_above_the_conduction_band_bottom_eV": 0.06, "top_and_bottom_have_opposite_spins": true}, "structure": {"cell": {"a": 5.195, "c": 10.54}, "sites": [["Mn", "2a", 0, 0, 0], ["Pa", "2b", 0, 0, 0.5], ["Pa", "2c", 0, 0.5, 0.25], ["Mo", "2d", 0, 0.5, 0.75], ["O", "16j", 0.2408, 0.254, 0.6295]], "relaxed_in": "r²SCAN+U (U = 1.7 eV on Mn and 2.7 eV on Mo)", "starting_structure": "a calculated one from the Alexandria database"}, "ground_state": {"method": "r²SCAN+U", "program": "our DFT code", "energy_above_hull_meV_per_atom": 54, "magnetic_order": "ferrimagnetic"}, "notes_on_the_results": {"notes": ["The remaining notes are on the crystal's structure and ground state.", "The electrons with a U may settle in several states, and this is the lowest that a search found in this cell."]}, "run_times": {"this_property": ["Our DFT code, r²SCAN+U single point with density of states (12 atoms, 6×6×6 k-mesh, 12×12×12 k-mesh for the density of states, spin-polarised): 76 s on 16 vCPUs (Intel Xeon)."]}}